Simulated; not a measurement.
{"formula": "Cd3Te2Se", "space_group": "Cc", "property": "point defect", "of": {"defect": "Cd vacancy", "site": ["Cd", "4a", 0.0236, 0.4164, 0.0196]}, "method": {"name": "r²SCAN+rVV10 supercell at one k-point, searched from several starting structures in PBEsol, corrected for its size, and set against HSE06's band edges", "program": "VASP 6.6.1, with our DFT code for the band edges and the permittivity, and pydefect 0.10.1 for the correction", "known_error": "This sort of defect wasn't checked systematically, but donors' levels deeper than 0.1 eV were 0.4 eV from measured ones on average, and anion vacancies' 0.6 eV, and localised holes were up to 0.8 eV too deep; formation energies were 0.5 eV off for Schottky and Frenkel pairs, nearly all in halides, and a like calculation of neutral oxygen vacancies was 0.8 eV off."}, "notes": ["The remaining notes are on the crystal's structure and ground state.", "Without spin–orbit coupling, a narrow gap in r²SCAN+rVV10 of a compound of Sb, Te, Hg or Tl can be too wide as well as too narrow.", "With spin–orbit coupling a gap in r²SCAN+rVV10 is usually too narrow, so it needn't be nearer the real one than the gap without."], "caution": "Some of these results are doubtful; see the notes after them.", "values": {"host_band_gap_eV": 1.47, "stable_charges": [2, 0, -1, -2], "transition_levels": [{"charges": "+2/0", "above_valence_band_eV": 0.13, "below_conduction_band_eV": 1.34}, {"charges": "0/-1", "above_valence_band_eV": null, "below_conduction_band_eV": null}, {"charges": "-1/-2", "above_valence_band_eV": 0.83, "below_conduction_band_eV": 0.64}], "formation_energy_with_fermi_level_at_valence_band_top_eV": {"+2": 1.7, "+1": 2.67, "0": 1.95, "-1": 2.1, "-2": 2.93}, "formation_energy_with_fermi_level_in_mid_gap_eV": 1.37, "growth_for_these_energies": {"favours_the_defect": "most", "chemical_potentials_from_elements_at_0_K_eV": {"Cd": -1.03}, "in_equilibrium_with": ["the phases into which the crystal would decompose, in its place", "elemental Te", "solid CdTe from the Materials Project"]}, "opposite_growth": {"chemical_potentials_from_elements_at_0_K_eV": {"Cd": 0.0}, "in_equilibrium_with": ["the phases into which the crystal would decompose, in its place", "elemental Cd"], "adds_to_formation_energy_eV": 1.03}, "unpaired_electrons": {"+2": 0, "0": 0, "-1": 1, "-2": 0}}, "structure": {"cell": {"a": 7.808, "b": 13.531, "c": 7.801, "beta": 109.37}, "sites": [["Cd", "4a", 0, 0.0756, 0], ["Cd", "4a", 0.0038, 0.2404, 0.5182], ["Cd", "4a", 0.0236, 0.4164, 0.0196], ["Te", "4a", 0.3831, 0.0846, 0.1373], ["Te", "4a", 0.3844, 0.2533, 0.6368], ["Se", "4a", 0.3839, 0.42, 0.138]], "relaxed_in": "r²SCAN+rVV10", "starting_structure": "a calculated one from the Alexandria database"}, "ground_state": {"method": "r²SCAN+rVV10", "program": "our DFT code", "energy_above_hull_meV_per_atom": 7, "magnetic_order": "none"}, "notes_on_the_results": {"notes": ["Charges from +4 to −2 were calculated, in a supercell of 48 atoms whose images lie 11.9 Å apart. There, at one mean-value k-point, away from Γ, VASP relaxed 38 defect structures with PBEsol, and then, with r²SCAN+rVV10, the best at each charge that the defect held. A relaxation stops, often at its first step in the second functional, once it is predicted to gain under 4 meV more in the first or 8 meV in the second, and that gain is counted. One that runs out of steps may have up to 50 meV left. The size correction (after Kumagai and Oba) uses a static permittivity of 10.4. Of three sites it is on the one that is lowest at a charge of −2, by 0.03 and 0.03 eV in PBEsol. Its other charges were started only there, and on another site its levels may differ.", "Aligned by the mean electrostatic potential, HSE06's valence-band top lies 0.23 eV below r²SCAN+rVV10's, and its conduction-band bottom 0.21 eV above r²SCAN+rVV10's, whose gap is 1.03 eV with the supercell's settings. These values leave out spin–orbit coupling, which narrows the ground state's gap by 0.21 eV. Unless it is said below, a deep level stays put while those edges move, so its depth changes by that edge's shift.", "The level (+2/0) takes more than one electron at once (negative U), and there the charge +1 lies 0.85 eV higher. The level (0/−1) isn't settled, since if the localised hole comes out too deep, it comes out too near the valence band. The crossing (0/−2) doesn't depend on that, and lies 0.49 eV above the valence-band top. At the level (−1/−2) the hole is localised on a single Te (one with 3 Cd neighbours), though it is at the point of spreading. Its energy is taken from the orbital that it empties, in the distorted cell with that orbital filled, since r²SCAN would spread it out, and moves with the valence-band top from r²SCAN to HSE06. In our tests holes that spread this far over their neighbours came out 0.2 to 0.3 eV too deep in a cell of the usual size.", "At a charge of −2, its nearest Se (at first 2.65 Å away) moves about 0.2 Å inwards, and its 3 nearest Te (at first 2.81 Å away) move about 0.35 Å inwards. At a charge of 0, one Te atom nearby moves 1.0 Å towards the site, and then has 1 Te at 2.85 Å and 2 Cd at 2.87 to 2.91 Å, while one other Te atom moves 0.7 Å towards the site. At a charge of +2, one Te atom nearby moves 2.2 Å towards the site, and then has 2 Te at 2.79 Å. At a charge of −1 the defect has the localised hole. 47% of its orbital is on one Te. The Te's 3 bonds to Cd, of 2.78 Å, lengthen by 0.06 Å. The Te moves 0.28 Å relative to those neighbours.", "These energies put the crystal 7 meV per atom above its competing phases of other formulas, which is within the functional's error, so it is taken as level with them, which narrows the chemical potentials' range or fixes them.", "The following capture's numbers are only for information, and aren't settled, since the carrier is loosely trapped, and in GaN such a one's emission came out 0.8 eV too low. At a charge of −1 the defect can capture an electron from the conduction-band bottom, which frees 0.64 eV. The atoms then move, by 5.2 amu^½ Å in mass-weighted distance, and give 0.24 eV to phonons, so the emission peaks at 0.40 eV. Of that relaxation, 0.06 eV is the correction for the cell's size, mostly for the ions' polarisation beyond it. The motion and its forces are only those within the cell. By the forces that set off that motion, the phonons' mean energy is 12 meV, and so the Huang–Rhys factor is 20. That makes the band 0.13 eV wide at half its height in the cold, and 0.27 eV at 300 K. The two states' parabolas cross 0.16 eV up, which is the classical barrier to capture without light. Any error in HSE06's gap passes into these energies.", "At a charge of 0 or above, the vacancy's holes can bond the anions around it in many ways. So further starting structures brought those anions together, or moved one towards the empty site. The most promising new structures, if any, were also relaxed in r²SCAN+rVV10, and count where it finds them clearly lower. A still lower one isn't ruled out. That near the valence-band top, and at so high a charge, (+2/0) may not lie in the gap at all, given the error of the correction for the cell's size.", "These numbers aren't settled, and are only for information. Counted from the valence-band top, the runs put the level (0/−1) at 0.15 eV.", "The level (+2/0) lies inside r²SCAN's own valence band, and would leave the gap if it moved with that edge to HSE06's. Only the nearest neighbours are listed, so longer bonds may be left out."]}, "run_times": {"this_property": ["Our DFT code, r²SCAN single point, 2 runs (12 atoms): 49 s (3×3×3 k-mesh) and 52 s (108 k-points) on 4 vCPUs.", "Our DFT code, r²SCAN single point with band energies, 2 runs (12 atoms, 3×3×3 k-mesh): 15 s (bands at 5 k-points) and 65 s (bands at 80 k-points) on 4 vCPUs.", "Our DFT code, HSE06 single point (12 atoms, 36 k-points): 3.1 min on 16 vCPUs (AMD EPYC).", "Our DFT code, r²SCAN single point with band energies (12 atoms, 60 k-points, bands at 4 k-points): 60 s on 4 vCPUs (Intel Xeon Platinum 8259CL).", "Our DFT code, r²SCAN DFPT Γ-point phonons, permittivity and Born charges with their ground state (12 atoms, 4×4×4 k-mesh, 6×6×6 k-mesh for the density and further k-points of its own for the field's response): 17 s on one H100 GPU.", "pydefect, finite-size charge corrections, 36 runs: 2 to 3 s each on 4 vCPUs, summing to 75 s.", "Its runs, timed or not, include those on the perfect crystal, and any on an element, but not those behind its hull of competing phases."]}}